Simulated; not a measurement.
{"formula": "Cu2GeS3", "space_group": "Cc", "property": "point defect", "of": {"defect": "Al on Ge's site"}, "method": {"name": "r²SCAN supercell at one k-point, searched from several starting structures in PBEsol, corrected for its size, and set against HSE06's band edges", "program": "VASP 6.6.1, with our DFT code for the band edges and the permittivity, and pydefect 0.10.1 for the correction", "known_error": "Twenty-four acceptors' levels were 0.26 eV from measured ones on average, and mostly too deep; formation energies were 0.5 eV off for Schottky and Frenkel pairs, nearly all in halides, and a like calculation of neutral oxygen vacancies was 0.8 eV off."}, "notes": ["Only the nearest neighbours are listed, so longer bonds may be left out.", "The remaining notes are on the crystal's structure and ground state.", "r²SCAN puts Cu's and Ag's filled d levels too high, so such a compound's gap is typically 0.6 to 1.1 eV too narrow, and can close."], "caution": "Some of these results are doubtful; see the notes after them.", "structure": {"cell": {"a": 6.423, "b": 11.211, "c": 6.443, "beta": 109.05}, "sites": [["Cu", "4a", 0, 0.0848, 0], ["Cu", "4a", 0.0043, 0.2521, 0.4993], ["Ge", "4a", 0.02, 0.4126, 0.0186], ["S", "4a", 0.3796, 0.0824, 0.1328], ["S", "4a", 0.3807, 0.2471, 0.6259], ["S", "4a", 0.384, 0.4155, 0.1243]], "relaxed_in": "r²SCAN", "starting_structure": "a calculated one from the Materials Project"}, "values": {"host_band_gap_eV": 1.19, "stable_charges": [0, -1], "transition_levels": [{"charges": "0/-1", "above_valence_band_eV": 0.06, "below_conduction_band_eV": 1.14, "kind": "shallow acceptor"}], "formation_energy_with_fermi_level_at_valence_band_top_eV": {"0": 0.8, "-1": 0.85}, "formation_energy_with_fermi_level_in_mid_gap_eV": 0.25, "growth_for_these_energies": {"favours_the_defect": "most", "chemical_potentials_from_elements_at_0_K_eV": {"Al": -2.33, "Ge": 0.0}, "in_equilibrium_with": ["the phases into which the crystal would decompose, in its place", "solid Cu₅Ge₂S₇ (structure by analogy)", "solid CuAlS₂ from the Materials Project"]}}, "ground_state": {"method": "r²SCAN", "program": "our DFT code", "energy_above_hull_meV_per_atom": 9, "magnetic_order": "none"}, "notes_on_the_results": {"notes": ["Charges from +1 to −1 were calculated, in a supercell of 48 atoms whose images lie 9.8 Å apart. There, at one mean-value k-point, away from Γ, VASP relaxed six defect structures with PBEsol, and then, with r²SCAN, the best at each charge that the defect held. A relaxation stops, often at its first step in the second functional, once it is predicted to gain under 4 meV more in the first or 8 meV in the second, and that gain is counted. One that runs out of steps may have up to 50 meV left. The size correction (after Kumagai and Oba) uses a static permittivity of 10.9 to 13.5 by axis, from our DFT code's perturbation theory with r²SCAN. That functional gives this crystal a direct gap of only 0.43 eV, so the permittivity is a rough one, from a coarse k-mesh that avoids the points of high symmetry.", "Aligned by the mean electrostatic potential, HSE06's valence-band top lies 0.62 eV below r²SCAN's, and its conduction-band bottom 0.12 eV above r²SCAN's, whose gap is 0.45 eV with the supercell's settings. Unless it is said below, a deep level stays put while those edges move, so its depth changes by that edge's shift.", "The level (0/−1) is shallow: no deeper state of its hole was found by a search that began in PBEsol, and a hydrogen-like model with a calculated band mass of 0.59 free-electron masses binds it by roughly 0.055 eV.", "At a charge of −1, it has 4 S at 2.19 to 2.33 Å, where Ge had 4 S at 2.21 to 2.35 Å.", "These energies put the crystal 9 meV per atom above its competing phases of other formulas, which is within the functional's error, so it is taken as level with them, which narrows the chemical potentials' range or fixes them.", "With the Fermi level less than 0.34 eV below the conduction-band bottom its energy is below zero, so it would form until it had pushed the Fermi level back."]}, "run_times": {"this_property": ["Our DFT code, r²SCAN single point (12 atoms, 36 k-points): 11 s on 4 vCPUs (AMD EPYC).", "Our DFT code, HSE06 single point with band energies (12 atoms, 80 k-points, bands at 3 k-points): 2.4 min on 16 vCPUs (AMD EPYC).", "Our DFT code, r²SCAN single point with band energies (12 atoms, 100 k-points, bands at 4 k-points): 19 s on 4 vCPUs (AMD EPYC).", "Our DFT code, r²SCAN DFPT permittivity and Born charges with their ground state (12 atoms, 36 k-points): 2.9 min on 16 vCPUs (AMD EPYC).", "Our DFT code, r²SCAN DFPT Γ-point phonons with their ground state (12 atoms, 36 k-points): 16 min on 16 vCPUs (AMD EPYC).", "pydefect, finite-size charge corrections, 5 runs: 2 to 3 s each on 4 vCPUs (AMD EPYC), summing to 13 s.", "Its runs, timed or not, include those on the perfect crystal, and any on an element, but not those behind its hull of competing phases."]}}